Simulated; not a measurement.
{"formula": "Ba2CeSbO6", "space_group": "C2/m", "property": "refractive index and optical absorption", "method": {"name": "r²SCAN+U by independent particles, moved to HSE06's gap, without excitons, local fields, phonons or spin–orbit coupling", "program": "dft", "known_error": "We have no test on magnets, and in our tests on 54 other crystals with direct gaps over 1.2 eV, it missed the refractive index measured below the gap by 3% on average."}, "notes": ["In a magnet one shift for all transitions is crude, and those within an ion's own shell, which colour many such crystals, are missing. If p, d or f levels of Sb form a band edge, spin–orbit coupling mixes them, which can brighten a weak or forbidden transition, though not one that parity forbids, and can shrink the spread between polarisations. r²SCAN+U misplaces the f levels of Ce, so the transitions from or to them are unreliable.", "Spin–orbit coupling, which is left out, splits a partly filled f shell, and may change the gap and this spectrum markedly.", "The onsets share the error of HSE06's gap. We have no test on such magnets, and in our tests on 44 magnetic insulators of 3d metals HSE06 missed the measured gap by 0.7 eV on average.", "Coordinates of k are in the reciprocal axes of the conventional cell.", "The remaining notes are on the crystal's structure and ground state.", "In our tests on UO₂, CeO₂ and CeF₃, the gap in r²SCAN+U was about 1 to 3 eV too narrow (against the measured gaps in Chen and Kaltsoyannis, J. Phys. Chem. C 126, 11426, 2022; Lukens et al., Chemical Science, 2023; and Itoh et al., Journal of Luminescence, 2009).", "r²SCAN+U can choose the wrong magnetic order, or give one to a crystal that really has none."], "caution": "The crystal's structure or ground state is in some doubt; see the notes after the results.", "structure": {"cell": {"a": 10.518, "b": 6.073, "c": 6.116, "beta": 125.3}, "sites": [["Ba", "4i", 0.2487, 0, 0.746], ["Ce", "2a", 0, 0, 0], ["Sb", "2d", 0, 0.5, 0.5], ["O", "4i", 0.2704, 0, 0.2189], ["O", "8j", 0.0271, 0.2681, 0.2985]], "relaxed_in": "r²SCAN+U (U = 1 eV on Ce)", "starting_structure": "a calculated one from the Open Quantum Materials Database"}, "values": {"refractive_index_at_long_wavelengths": 1.92, "electronic_permittivity": 3.69, "refractive_index_at_589_nm": 1.95, "refractive_index_at_589_nm_by_polarisation": {"nearly perpendicular to the bc plane": 1.95, "along b": 1.95, "at 7° from c": 1.96}, "birefringence_at_long_wavelengths": 0.012, "birefringence_at_589_nm": 0.013, "abbe_number": 45, "onset_of_direct_absorption_at_1_per_μm_eV": 4.18, "onset_above_band_gap_eV": 0.95, "onset_of_direct_absorption_at_10_per_μm_eV": 7.01, "direct_absorption_at_589_nm_per_μm": 0, "efficiency_of_an_ideal_solar_cell_0.5_μm_thick_by_direct_absorption_percent": 0.2}, "ground_state": {"method": "r²SCAN+U", "program": "dft", "energy_above_hull_meV_per_atom": 0, "magnetic_order": "ferromagnetic", "kind_of_order_is_decided_in_this_method": false}, "notes_on_the_results": {"notes": ["Every transition is moved up by 1.49 eV, which makes the least direct gap 3.23 eV, as in HSE06. That is also its band gap.", "The transition across r²SCAN+U's least direct gap, at the zone-boundary point k = (1, 0, 0), is forbidden or nearly so: its Kane energy 2|p|²/m is under 0.01 eV. No transition at that point up to 3.0 eV higher has a mean Kane energy of 1 eV.", "Direct absorption that is under 1 per μm, but can still matter in a thick piece, begins at the least direct gap of 3.23 eV.", "Some polarisation reaches 1 per μm at 4.15 eV, and at 4.23 eV all of them do, a spread of 0.08 eV. The first polarisation lies along b and the last at 17° from c, 90° apart.", "Up to 10 eV, the mean ε₂, smoothed, has peaks of 0.32 at 4.5 eV and 6.5 at 8.4 eV.", "The remaining notes are on the crystal's structure and ground state.", "The magnetic order is undecided, since the lowest states are too close to rank with confidence."]}, "run_times": {"this_property": ["HSE06 single point with band energies (10 atoms, 48 k-points, bands at 5 k-points, spin-polarised): 2.4 min on 16 vCPUs (AMD EPYC).", "r²SCAN+U single point with independent-particle optics, 2 runs (10 atoms, 6×6×6 k-mesh, spin-polarised): 34 s (1 k-point for the optics, 38 empty bands) and 5.8 min (56 empty bands) on 16 vCPUs (AMD EPYC).", "Together these used 2.3 vCPU-hours."]}}